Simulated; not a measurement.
{"formula": "MnSnVF6", "space_group": "P-31c", "property": "band gap", "method": {"name": "HSE06, without phonons or spin–orbit coupling, but for the values that name the coupling", "program": "dft", "known_error": "In our tests on 44 magnetic insulators of 3d metals, HSE06 missed the measured gap, mostly an edge of absorption, by 0.7 eV on average, and was usually too wide."}, "notes": ["The least direct gap is taken within one spin.", "HSE06's band edges were sought on its k-mesh, at points where the ground state's bands lie at or near their edges, and where its own levels pointed to a narrower gap. So a place that symmetry doesn't fix is usually taken from those bands, and is only rough.", "Excitations within a partly filled d shell can absorb light far below this gap.", "That is with the moments along c, and is only an estimate, since a magnet's band edges may be other states in the two methods.", "Coordinates of k are in the reciprocal axes of the conventional cell.", "The remaining notes are on the crystal's structure and ground state.", "r²SCAN+U can choose the wrong magnetic order, or give one to a crystal that really has none."], "caution": "The crystal's structure or ground state is in some doubt; see the notes after the results.", "structure": {"cell": {"a": 5.51, "c": 10.173}, "sites": [["Mn", "2c", "1/3", "2/3", 0.25], ["Sn", "2b", 0, 0, 0], ["V", "2d", "2/3", "1/3", 0.25], ["F", "12i", 0.0049, 0.3569, 0.6395]], "relaxed_in": "r²SCAN+U (U = 1.7 eV on Mn and 1 eV on V)", "starting_structure": "a calculated one from the Alexandria database"}, "values": {"band_gap_eV": 2.92, "gap_type": "between opposite spins", "valence_top_at": "near k = (0.66, −0.32, 0.28)", "conduction_bottom_at": "Γ", "least_direct_gap_eV": 3.07, "least_direct_gap_at": "Γ", "band_gap_with_spin_orbit_eV": 2.89, "sizes_of_the_largest_moments_within_atomic_spheres_μB": {"Mn": 4.28, "V": 2.28}}, "ground_state": {"method": "r²SCAN+U", "program": "dft", "energy_above_hull_meV_per_atom": 83, "band_gap_eV": 2.0, "band_gap_with_spin_orbit_eV": 1.97, "magnetic_order": "ferrimagnetic", "kind_of_order_is_decided_in_this_method": false}, "notes_on_the_results": {"notes": ["The valence top is in the minority spin, and the conduction bottom in the other.", "The gap with spin–orbit coupling is HSE06's, less the 0.03 eV that the coupling takes from the gap in r²SCAN+U on this structure.", "The remaining notes are on the crystal's structure and ground state.", "The magnetic order is undecided, since the lowest states are too close to rank with confidence.", "The gap depends on the order: in r²SCAN+U and on the same k-points, another state, with opposed spins and no net moment, has a gap that is 0.11 eV wider."]}, "run_times": {"this_property": ["HSE06 single point with band energies (18 atoms, 32 k-points, bands at 1 k-point, spin-polarised): 60 s on 16 vCPUs (AMD EPYC)."]}}